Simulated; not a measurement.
{"formula": "BaTeS2O8", "space_group": "C2/m", "property": "lattice thermal conductivity", "of": {"temperature_K": 300}, "method": {"name": "harmonic phonons by finite displacements in r²SCAN", "program": "Our DFT code for the forces and phonopy 4.13 for the interpolation, with our own scripts for the force constants and sums", "known_error": "In our tests of r²SCAN, 11 of 136 crystals with a measured structure had an imaginary mode, and in 7 crystals whose lowest mode was at 20i to 73i cm⁻¹, VASP's lay within 9 cm⁻¹ of it."}, "notes": ["The values leave out spin–orbit coupling.", "The remaining notes are on the crystal's structure and ground state.", "The gap in r²SCAN is typically 20 to 30% too narrow, by our tests."], "values": {"conductivity_W_per_m_K": null}, "structure": {"cell": {"a": 11.231, "b": 5.358, "c": 6.777, "beta": 119.8}, "sites": [["Ba", "2a", 0, 0, 0], ["Te", "2d", 0, 0.5, 0.5], ["S", "4i", 0.2058, 0, 0.6961], ["O", "4i", 0.1646, 0, 0.456], ["O", "4i", 0.3532, 0, 0.8507], ["O", "8j", 0.1434, 0.2216, 0.752]], "relaxed_in": "r²SCAN", "starting_structure": "a calculated one from the Alexandria database"}, "ground_state": {"method": "r²SCAN", "program": "our DFT code", "energy_above_hull_meV_per_atom": 90, "magnetic_order": "none"}, "notes_on_the_results": {"notes": ["No conductivity was calculated, since the Boltzmann equation needs every phonon to be real.", "There are imaginary modes at 4 of the 6 wavevectors that were calculated. The lowest calculated mode is 43i cm⁻¹ at Γ. It has 94% of its kinetic energy on O. O moves furthest. So the crystal would distort at 0 K, unless zero-point motion prevents it. Heat can make such a structure stable, which harmonic phonons can't show. The interpolation between the waves goes down to 70i cm⁻¹, which may be its own error."]}, "run_times": {"this_property": ["Our DFT code, r²SCAN single point, 27 runs (12 atoms, 128 k-points): 20 to 50 s each on 4 vCPUs, summing to 13 min.", "Our DFT code, r²SCAN single point, 74 runs (24 atoms, 64 k-points): 7 to 38 s each on 16 vCPUs, summing to 16 min.", "Our DFT code, r²SCAN DFPT permittivity and Born charges with their ground state (12 atoms, 100 k-points, further k-points of its own for the field's response): 10 s on 16 vCPUs (AMD EPYC).", "phonopy, phonon spectrum and thermal properties from given force constants (12 atoms): 15 s on 4 vCPUs (Intel Xeon).", "phonopy, phonon density of states from given force constants (12 atoms): 7 s on 4 vCPUs (Intel Xeon).", "Together these used 5.2 vCPU-hours."]}}